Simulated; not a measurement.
{"formula": "CoUS3", "space_group": "Pnma", "property": "plasma frequency and Fermi velocity", "method": {"name": "r²SCAN", "program": "The DFT code and BoltzTraP2 26.3.1", "known_error": "In our tests on 28 metals, its plasma frequencies missed the measured ones by 13% in the median and were mostly too high, most of all in the magnets Fe and FeSn, at 1.7 and 2.6 times the measured."}, "notes": ["BoltzTraP2 interpolated the bands from 270 irreducible k-points. The sums over the Fermi surface are at 300 K, without spin–orbit coupling. The plasma frequency is Drude's, unscreened. All electrons are taken to have one mean free path λ, which isn't calculated. Correlations that make electrons heavier are left out.", "In reality an actinide's 5f bands are much changed by spin–orbit coupling and by correlation, which are left out, so these figures are only a rough guide wherever those bands reach the Fermi level.", "These are the figures of the magnetic order that is given, and can change much with that order.", "The remaining notes are on the crystal's structure and ground state.", "A partly filled 5f shell has several states in r²SCAN, and a calculation can end in one that is up to 0.1 eV per atom above the lowest, with another gap and another ranking of the magnetic orders.", "The ground state's moments on uranium are the spins alone, without the orbital moments that spin–orbit coupling brings. The real moments on uranium, and their order, may be quite different, or they may vanish.", "r²SCAN puts the filled 5f levels of uranium too high and the empty ones too low, which can close a gap, and then makes its magnetic order unreliable.", "Without a U, r²SCAN can turn an insulating sulfide or selenide with moments into a metal, as r²SCAN did GaV₄S₈ in our tests, though most such metals had no gap in HSE06 either.", "r²SCAN can give a metal moments that are too large, or that the real one lacks, and can choose the wrong order."], "caution": "Some of these results are doubtful; see the notes after them.", "structure": {"cell": {"a": 7.027, "b": 8.642, "c": 5.943}, "sites": [["Co", "4a", 0, 0, 0], ["U", "4c", 0.1232, 0.25, 0.4375], ["S", "4c", 0.4701, 0.25, 0.6307], ["S", "8d", 0.1735, 0.5523, 0.6702]], "relaxed_in": "r²SCAN", "starting_structure": "a calculated one from the Open Quantum Materials Database"}, "values": {"plasma_frequency_eV": 0.77, "rms_fermi_velocity_1e5_m_per_s": 1.21, "resistivity_times_mean_free_path_1e-16_ohm_m2": 110, "lowest_plasma_frequency_eV": 0.65, "highest_plasma_frequency_eV": 0.85, "resistivity_times_mean_free_path_along_best_axis_1e-16_ohm_m2": 92.5, "resistivity_times_mean_free_path_along_worst_axis_1e-16_ohm_m2": 158, "spin_polarisation_of_current_percent": 100}, "ground_state": {"method": "r²SCAN", "program": "dft", "energy_above_hull_meV_per_atom": 20, "magnetic_order": "ferromagnetic"}, "notes_on_the_results": {"notes": ["The plasma frequency is 0.85 eV along a, 0.80 along c and 0.65 along b, with a root mean square of 0.77.", "The resistivity times λ is 92.5 × 10⁻¹⁶ Ω m² along a, 99.0 along c and 158 along b, with a harmonic mean of 110.", "The mean plasma frequency is 0.77 eV for the majority spin and 0.00 eV for the minority spin, which add in squares. In these sums the two spins have 0.28 and 0.00 states per eV and atom. With one relaxation time, the current's spin polarisation is 100%, in favour of the majority spin.", "In this method it has few carriers, whose number rests on a slight overlap of the bands, so these figures are only rough."]}, "run_times": {"this_property": ["r²SCAN single point with band energies, 5 runs (20 atoms, 240 k-points, spin-polarised): from 2.1 min (bands at 45 k-points) to 7.0 min (bands at 320 k-points) on 16 vCPUs, summing to 17 min.", "BoltzTraP2, band interpolation and Boltzmann transport, 3 runs (20 atoms): from 3 s (13 bands, 270 irreducible k-points) to 4 s (12 bands, 108 irreducible k-points) on 4 vCPUs (AMD EPYC), summing to 11 s.", "Together these used 4.4 vCPU-hours."]}}